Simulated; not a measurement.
{"formula": "K2MnF6", "space_group": "Fm-3m", "property": "phonon spectrum", "method": {"name": "harmonic phonons by finite displacements in r²SCAN+U", "program": "The DFT code for the forces and phonopy 4.13 for the interpolation, with our own scripts for the force constants and sums", "known_error": "In our tests of r²SCAN on magnetic insulators, mostly with a U, the highest optical frequency at Γ, without any longitudinal shift, was typically 1% from the measured one and at worst 35% (17 crystals), and the entropy, which lacks the spins' part, up to 22% too low (4)."}, "notes": ["The force constants are from frozen waves at 4 distinct wavevectors, on a superlattice that is at least 11 Å across.", "Its magnetic state has less symmetry than its space group, as has any distortion that comes with it, which can split modes, and where it makes two kinds of one named point, the softer is listed.", "The LO–TO splitting is from Born charges and ε∞ found by perturbation theory with PBEsol+U, on the crystal as relaxed in PBEsol+U, with a U of 3.9 eV on Mn, so the longitudinal modes and the highest frequency are less sure than the rest.", "The optical frequencies at Γ are without the shift of the longitudinal modes.", "The sums over the modes are given whether or not the crystal survives to each temperature, and leave out anharmonicity, thermal expansion and the spins' part.", "An instability between the calculated wavevectors could be missed, as could a weak one to a uniform strain.", "The Debye temperature is that of a Debye spectrum with the same mean frequency, and can lie far from the usual one, which rests on the sound waves.", "The dispersion's lines are in the reciprocal axes of the conventional cell, and run from Γ up to the wave that doubles the primitive cell. A point with * is interpolated, which is least sure for the lowest branches, and can make a real mode imaginary. At ζ = 0 the longitudinal modes have their shift for that direction. The moments make some equivalent directions unlike. Each line is only one of those, and its indices don't say which.", "The remaining notes are on the crystal's structure and ground state.", "In our tests on five chlorides and bromides, the gap in r²SCAN with a U was up to 1.5 eV too narrow. We have tested no fluoride, whose gap may be several eV too narrow.", "r²SCAN+U can choose the wrong magnetic order, or give one to a crystal that really has none."], "caution": "The crystal's structure or ground state is in some doubt; see the notes after the results.", "structure": {"cell": {"a": 8.123}, "sites": [["K", "8c", 0.25, 0.25, 0.25], ["Mn", "4a", 0, 0, 0], ["F", "24e", 0.2228, 0, 0]], "relaxed_in": "r²SCAN+U (U = 1.7 eV on Mn)", "starting_structure": "a calculated one from the Materials Project"}, "values": {"has_imaginary_modes": false, "highest_frequency_cm-1": 688, "optical_frequencies_at_gamma_cm-1": [57, 57, 57, 120, 120, 120, 120, 120, 120, 221, 221, 221, 301, 301, 301, 331, 331, 331, 511, 511, 599, 632, 632, 632], "highest_longitudinal_frequency_at_gamma_cm-1": 685, "frequencies_at_zone_boundary_cm-1": {"L": [46, 46, 72, 74, 74, 100, 113, 114, 114, 123, 123, 139, 218, 227, 227, 296, 296, 311, 329, 329, 342, 517, 517, 597, 622, 622, 688], "X": [60, 67, 67, 79, 79, 94, 100, 105, 105, 129, 129, 157, 225, 225, 225, 292, 292, 311, 331, 331, 339, 510, 534, 597, 636, 636, 654]}, "dispersion_cm-1": {"(ζ, 0, 0)": {"ζ = 0": [0, 0, 0, 57, 57, 57, 120, 120, 120, 120, 120, 170, 221, 221, 221, 301, 301, 301, 331, 331, 338, 511, 511, 599, 632, 632, 685], "ζ = 1/2*": [40, 41, 58, 72, 73, 73, 108, 108, 108, 128, 128, 162, 223, 223, 223, 297, 297, 306, 331, 331, 339, 510, 523, 598, 634, 634, 669], "ζ = 1": [60, 67, 67, 79, 79, 94, 100, 105, 105, 129, 129, 157, 225, 225, 225, 292, 292, 311, 331, 331, 339, 510, 534, 597, 636, 636, 654]}, "(ζ, ζ, 0)": {"ζ = 0": [0, 0, 0, 57, 57, 57, 120, 120, 120, 120, 120, 170, 221, 221, 221, 301, 301, 301, 331, 331, 338, 511, 511, 599, 632, 632, 685], "ζ = 1/2*": [49, 59, 72, 74, 74, 85, 101, 109, 121, 125, 127, 147, 221, 224, 227, 297, 301, 301, 329, 334, 340, 517, 517, 597, 623, 639, 673], "ζ = 1": [60, 67, 67, 79, 79, 94, 100, 105, 105, 129, 129, 157, 225, 225, 225, 292, 292, 311, 331, 331, 339, 510, 534, 597, 636, 636, 654]}, "(ζ, ζ, ζ)": {"ζ = 0": [0, 0, 0, 57, 57, 57, 120, 120, 120, 120, 120, 170, 221, 221, 221, 301, 301, 301, 331, 331, 338, 511, 511, 599, 632, 632, 685], "ζ = 1/4*": [32, 32, 65, 65, 66, 66, 115, 115, 117, 124, 124, 157, 219, 224, 224, 299, 299, 306, 330, 330, 340, 514, 514, 598, 627, 627, 686], "ζ = 1/2": [46, 46, 72, 74, 74, 100, 113, 114, 114, 123, 123, 139, 218, 227, 227, 296, 296, 311, 329, 329, 342, 517, 517, 597, 622, 622, 688]}}, "density_of_states": {"bin_width_cm-1": 40, "percent_of_modes": [1, 18, 14, 11, 0, 11, 0, 11, 11, 0, 0, 0, 5, 2, 4, 7, 4, 1]}, "mean_frequency_cm-1": 270, "mean_frequency_by_element_cm-1": {"K": 115, "Mn": 386, "F": 302}, "debye_temperature_of_the_mean_frequency_K": 517, "widest_gap_cm-1": 168, "branch_groups": [{"branches": 12, "range_cm-1": [0, 170], "kinetic_energy_percent": {"K": 50, "F": 42}}, {"branches": 3, "range_cm-1": [218, 228], "kinetic_energy_percent": {"F": 100}}, {"branches": 3, "range_cm-1": [292, 311], "kinetic_energy_percent": {"F": 99}}, {"branches": 3, "range_cm-1": [329, 342], "kinetic_energy_percent": {"F": 80, "Mn": 20}}, {"branches": 2, "range_cm-1": [510, 534], "kinetic_energy_percent": {"F": 100}}, {"branches": 1, "range_cm-1": [597, 599], "kinetic_energy_percent": {"F": 100}}, {"branches": 3, "range_cm-1": [622, 688], "kinetic_energy_percent": {"F": 55, "Mn": 45}}], "zero_point_energy_meV_per_atom": 50.1, "vibrational_free_energy_meV_per_atom": {"50 K": 50, "100 K": 46, "200 K": 30, "298 K": 5, "600 K": -110, "1000 K": -320}, "vibrational_entropy_J_per_K_mol_atoms": {"50 K": 3.7, "100 K": 10.0, "200 K": 20.5, "298 K": 28.2, "600 K": 44.0, "1000 K": 56.3}, "isochoric_heat_capacity_J_per_K_mol_atoms": {"50 K": 6.5, "100 K": 12.0, "200 K": 18.0, "298 K": 20.9, "600 K": 23.7, "1000 K": 24.5}, "isochoric_specific_heat_at_298_K_J_per_g_K": 0.761, "mean_on_site_force_constant_N_per_m": {"K": 33, "Mn": 691, "F": 142}, "rms_displacement_along_one_axis_at_298_K_Å": {"K": 0.146, "Mn": 0.119, "F": 0.166}, "rms_displacement_along_one_axis_at_0_K_Å": {"K": 0.065, "Mn": 0.045, "F": 0.074}}, "ground_state": {"method": "r²SCAN+U", "program": "dft", "energy_above_hull_meV_per_atom": 5, "magnetic_order": "antiferromagnetic", "kind_of_order_is_decided_in_this_method": false}, "notes_on_the_results": {"notes": ["The zone's boundary is listed only where a wave doubles the cell. The softest mode there has 50% of its kinetic energy on F, 27% on Mn and 24% on K, and moves the atoms mostly across the wavevector.", "The forces are those of its calculated antiferromagnetic order at 0 K.", "The remaining notes are on the crystal's structure and ground state.", "The crystal lies 5 meV per atom above another structure of this formula, one built by analogy with a form of K₂TcF₆, in space group P-3m1.", "The magnetic order is undecided, since the lowest states are too close to rank with confidence.", "The gap depends on the order: in r²SCAN+U and on the same k-points, another state, with a net moment of 3.0 μB per formula unit, has a gap that is 0.08 eV narrower."]}, "run_times": {"this_property": ["r²SCAN+U single point (18 atoms, 32 k-points, spin-polarised): 18 s on 4 vCPUs (AMD EPYC).", "r²SCAN+U single point, 25 runs (spin-polarised): from 7 s (18 atoms, 32 k-points) to 19 s (36 atoms, 16 k-points) on 16 vCPUs (AMD EPYC), summing to 5.0 min.", "PBEsol+U single point, 2 runs (18 atoms, spin-polarised): 8 s (36 k-points) and 19 s (150 k-points) on 4 vCPUs (AMD EPYC).", "PBEsol+U relaxation (18 atoms, 36 k-points, spin-polarised, 5 steps): 17 s on 4 vCPUs (AMD EPYC).", "PBEsol+U single point with band energies, 3 runs (18 atoms, 150 k-points, spin-polarised): from 10 s (bands at 19 k-points) to 14 s (bands at 65 k-points) on 16 vCPUs (AMD EPYC), summing to 34 s.", "PBEsol+U DFPT permittivity and Born charges with their ground state (18 atoms, 36 k-points, further k-points of its own for the field's response, spin-polarised): 15 s on 16 vCPUs (AMD EPYC).", "phonopy, phonon spectrum and thermal properties from given force constants (9 atoms): 4 s on 4 vCPUs (AMD EPYC).", "phonopy, phonon density of states from given force constants (9 atoms): 3 s on 4 vCPUs (AMD EPYC).", "phonopy, phonon dispersion from given force constants (9 atoms): 2 s on 4 vCPUs (AMD EPYC).", "Together these used 98 vCPU-minutes."]}}